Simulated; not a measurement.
{"material": "amorphous SiO₂/largely crystalline HfO₂ with an oxide layer of 75% Ce and 25% Ga", "family": "dipole layers between amorphous silica and largely crystalline hafnia", "design": {"dopant": "Ce", "codopant": "Ga", "share": 25}, "added_cations_1e14_per_cm2": {"Ce": 5.44, "Ga": 1.81}, "method": "Learned potentials made this structure. NEP89 quenched the two films, and PET-MAD relaxed them, and then, with every mass set to 25 u, melted the middle of the stack at 5000 K, held it at 3200 K for 4.5 ps, cooled it to 1400 K in 9 ps and then to 100 K, and relaxed it. r²SCAN at 500 eV (PAW, Γ point, dipole correction) then relaxed it for up to 12 steps, towards 0.12 eV/Å. Atoms tagged 0 stayed where the potentials put them, and those tagged 2 moved as one body. The undoped stacks' and crystalline oxides' values were calculated beforehand in the DFT code, with the same PAW files. A threshold shift is the vacuum step of a blank, which is the same stack with a layer of HfO₂, less this stack's.", "check_against_measurements": "This method missed its check: for six elements, differences between mean shifts were 0.32 V off, where 0.25 was allowed and predicting no change gives 0.44. That supports a large change's direction, and not its size. The other quantities are unchecked. No measured shift was compared for Ce. No measured shift was compared for Ga.", "limits": "There is no silicon channel, gate metal or fixed charge, and the layer was put at the interface by hand. The potentials have no explicit long-range electrostatics. PET-MAD's energies favour large dipoles more than r²SCAN's do, so it probably exaggerates differences between layers. The slab's free faces can set its gap. The melt's height is fixed by an assumed volume for each oxide, which the added thickness mostly repeats.", "note": "This is one small glass. Its step scatters from glass to glass by 0.6 to 1.2 V, depending on the layer, so only the mean of many is a prediction. A state's shares are as the DFT code divides it among the atoms, and another division would give other shares.", "zero_of_the_shifts": "The blank only adds HfO₂ to HfO₂, which should shift nothing, yet its vacuum step lies 0.26 ± 0.05 V from that of the stack with no layer, for an unknown cause. So the zero of these shifts is unsure by about that much, and those from the blank were mostly more negative than the measured ones.", "threshold_shift_of_all_cells_V": {"mean": -0.463, "standard_error": 0.065, "cells": 123, "mean_from_the_stack_with_no_layer": -0.201}, "r2SCAN": {"vacuum_step_hafnia_less_silica_eV": -0.231, "slab_gap_eV": 0.947, "highest_filled_state_shares": {"Si": 0.0, "O": 0.96, "Hf": 0.04, "Ce": 0.0, "Ga": 0.0}, "lowest_empty_state_shares": {"Si": 0.0, "O": 0.03, "Hf": 0.0, "Ce": 0.96, "Ga": 0.0}, "threshold_shift_V": -1.295, "largest_force_left_eV_per_angstrom": 0.115, "dopants": {"Ce": {"effective_coordination_number": 4.69, "oxygen_bond_angstrom": 2.207, "share_of_its_oxygens_on_Si": 0.26, "share_of_its_oxygens_on_Hf": 0.7}, "Ga": {"effective_coordination_number": 3.96, "oxygen_bond_angstrom": 1.859, "share_of_its_oxygens_on_Si": 0.22, "share_of_its_oxygens_on_Hf": 0.56}}, "Si_O_Si_bridges": 42, "oxygens_on_one_Si": 12, "O_O_bonds": 0}, "structure_from_the_learned_potentials": {"cell_angstrom": [10.5, 10.5, 30.0], "elements": "Si Si O O Si O Si O Si Si O O O O O O Si O O Si O O Si O O O O O Si O O O O Si O O Si Si O O Si O Si Si O O Si Si O O O O O O Si O O O O O O O Si O O Si O Si Si O O Si O O O Hf Hf O Hf Hf O Hf Hf O O O O O O Hf O O O O O O O O O Hf Hf O O O Hf Hf O O O Hf O O O O Hf O Hf O O Hf Hf O Hf Hf Hf Hf O O O O O Hf O Hf O O O O O Hf O O O Hf O O Ce O Ce Ce Ga O O O O O Ga O Ce O O Ce Ce O O O O", "tags": "10101111000111100010000110110000000110011110001110101001110001100001000111221222111212212211122122212112111212222121112212112121112222112121112211111111111111111111111", "positions_angstrom": [[0.925, 3.247, 12.267], [3.743, 7.962, 6.499], [10.253, 6.924, 13.147], [6.683, 7.696, 8.394], [9.925, 5.842, 11.95], [1.308, 7.928, 9.836], [6.375, 8.458, 11.457], [2.731, 5.648, 9.578], [7.82, 4.75, 7.552], [2.595, 2.684, 7.828], [5.491, 1.182, 6.665], [6.97, 1.255, 17.778], [2.502, 2.821, 12.095], [4.868, 2.94, 13.057], [4.954, 8.496, 12.227], [7.615, 5.301, 9.07], [2.109, 6.927, 8.808], [10.08, 1.79, 8.664], [6.359, 6.976, 10.763], [6.416, 6.373, 9.278], [4.412, 10.348, 8.627], [3.906, 3.559, 8.147], [4.159, 0.345, 7.091], [7.784, 8.518, 12.354], [0.005, 9.505, 13.021], [9.396, 4.462, 7.388], [6.091, 4.674, 14.682], [6.248, 9.762, 10.468], [6.806, 7.455, 6.782], [1.114, 6.364, 7.676], [6.284, 1.548, 9.162], [2.072, 2.208, 9.264], [2.573, 7.153, 5.647], [4.028, 4.717, 9.268], [5.128, 5.672, 8.615], [0.121, 2.408, 11.132], [10.128, 8.024, 9.872], [6.64, 1.864, 7.596], [7.368, 5.939, 6.526], [4.414, 1.25, 10.968], [9.097, 9.588, 12.208], [0.658, 4.798, 11.883], [7.568, 0.807, 13.883], [9.496, 8.738, 6.854], [3.752, 9.564, 6.199], [1.523, 3.654, 7.155], [5.834, 3.098, 14.362], [0.69, 1.596, 9.859], [4.43, 3.954, 10.65], [0.493, 5.216, 5.459], [8.525, 5.308, 12.526], [6.892, 3.44, 7.319], [9.453, 7.81, 15.481], [9.544, 8.254, 8.415], [1.056, 6.641, 6.084], [9.747, 6.608, 10.527], [9.527, 9.279, 10.669], [1.216, 0.164, 10.383], [3.296, 7.754, 8.063], [2.926, 1.389, 6.938], [8.011, 1.134, 7.199], [7.239, 2.4, 13.967], [4.07, 2.729, 11.676], [10.473, 7.84, 5.902], [5.292, 7.533, 6.166], [9.605, 1.288, 7.17], [10.063, 10.273, 6.789], [5.338, 0.454, 9.854], [0.107, 3.94, 6.451], [7.954, 8.522, 6.312], [10.096, 2.412, 6.062], [6.06, 5.963, 15.679], [2.232, 0.922, 19.818], [10.241, 0.79, 18.462], [1.791, 4.068, 22.724], [8.511, 0.566, 24.106], [7.768, 4.12, 18.116], [4.509, 7.572, 22.531], [3.264, 0.569, 24.116], [5.925, 2.318, 23.005], [3.169, 8.88, 20.628], [8.538, 6.375, 14.248], [3.937, 0.319, 20.556], [9.762, 4.071, 22.52], [3.207, 0.182, 13.392], [9.76, 0.569, 22.524], [4.56, 2.322, 24.482], [5.692, 9.387, 20.853], [4.51, 0.572, 22.528], [0.678, 5.819, 23.006], [8.499, 0.373, 15.116], [4.794, 9.334, 16.31], [0.317, 2.374, 20.851], [9.759, 7.57, 22.521], [1.79, 7.57, 22.726], [5.839, 3.832, 18.544], [9.808, 2.321, 24.48], [7.368, 9.32, 24.53], [7.367, 5.814, 24.535], [8.852, 0.942, 16.96], [5.925, 9.319, 23.008], [6.179, 10.471, 13.898], [2.429, 8.117, 13.268], [2.117, 2.319, 24.541], [1.633, 7.502, 20.172], [10.094, 0.436, 20.415], [3.232, 5.927, 20.424], [2.118, 9.319, 24.54], [0.532, 9.202, 20.822], [3.262, 7.569, 24.118], [7.04, 0.568, 22.714], [4.51, 4.076, 22.53], [1.79, 0.569, 22.728], [6.006, 8.028, 18.703], [0.677, 2.318, 23.009], [0.276, 1.695, 16.143], [6.782, 10.008, 19.035], [5.779, 5.773, 20.826], [9.809, 9.315, 24.48], [8.514, 7.565, 24.107], [10.018, 4.252, 20.332], [7.366, 2.316, 24.529], [4.945, 2.117, 17.666], [4.719, 7.499, 20.339], [0.676, 9.318, 23.009], [0.805, 8.178, 14.572], [7.04, 4.069, 22.715], [7.246, 5.818, 16.796], [8.452, 3.229, 19.713], [0.636, 7.274, 18.436], [7.036, 7.566, 22.722], [3.262, 4.068, 24.117], [9.809, 5.816, 24.477], [8.513, 4.066, 24.105], [0.538, 5.955, 20.94], [8.757, 3.018, 16.762], [4.56, 5.819, 24.492], [8.869, 5.635, 18.93], [2.117, 5.819, 24.537], [4.552, 4.19, 20.307], [1.529, 9.807, 15.434], [5.019, 2.286, 20.828], [4.562, 9.321, 24.486], [5.923, 5.816, 23.013], [3.471, 3.4, 18.678], [3.353, 7.432, 18.542], [9.069, 7.371, 17.626], [1.714, 6.833, 15.77], [2.067, 1.241, 15.003], [2.333, 9.546, 11.806], [10.334, 3.499, 15.532], [8.294, 9.419, 17.733], [6.582, 7.15, 14.679], [4.88, 0.378, 18.799], [4.63, 6.35, 16.335], [0.532, 2.866, 13.788], [4.678, 7.918, 17.401], [8.389, 0.514, 12.491], [4.73, 8.996, 14.311], [5.194, 2.49, 15.711], [8.213, 0.001, 20.248], [1.538, 2.238, 18.306], [2.163, 5.634, 17.318], [9.491, 5.084, 15.282], [3.094, 1.442, 16.923], [0.787, 4.235, 18.78], [1.572, 3.923, 16.251]]}, "structure_after_r2SCAN": {"cell_angstrom": [10.5, 10.5, 30.0], "elements": "Si Si O O Si O Si O Si Si O O O O O O Si O O Si O O Si O O O O O Si O O O O Si O O Si Si O O Si O Si Si O O Si Si O O O O O O Si O O O O O O O Si O O Si O Si Si O O Si O O O Hf Hf O Hf Hf O Hf Hf O O O O O O Hf O O O O O O O O O Hf Hf O O O Hf Hf O O O Hf O O O O Hf O Hf O O Hf Hf O Hf Hf Hf Hf O O O O O Hf O Hf O O O O O Hf O O O Hf O O Ce O Ce Ce Ga O O O O O Ga O Ce O O Ce Ce O O O O", "tags": "10101111000111100010000110110000000110011110001110101001110001100001000111221222111212212211122122212112111212222121112212112121112222112121112211111111111111111111111", "positions_angstrom": [[0.814, 3.161, 12.279], [3.743, 7.962, 6.499], [10.007, 6.819, 13.106], [6.683, 7.696, 8.394], [9.753, 5.746, 11.872], [1.268, 7.89, 9.839], [6.174, 8.434, 11.48], [2.728, 5.651, 9.574], [7.82, 4.75, 7.552], [2.595, 2.684, 7.828], [5.491, 1.182, 6.665], [6.208, 1.179, 17.678], [2.393, 2.841, 12.034], [4.707, 2.887, 13.045], [4.718, 8.382, 12.188], [7.615, 5.301, 9.07], [2.109, 6.927, 8.808], [10.08, 1.79, 8.664], [6.265, 6.974, 10.752], [6.416, 6.373, 9.278], [4.412, 10.348, 8.627], [3.906, 3.559, 8.147], [4.159, 0.345, 7.091], [7.598, 8.454, 12.379], [-0.238, 9.465, 13.198], [9.396, 4.462, 7.388], [5.892, 4.674, 14.536], [6.135, 9.764, 10.532], [6.806, 7.455, 6.782], [1.114, 6.364, 7.676], [6.284, 1.548, 9.162], [2.072, 2.208, 9.264], [2.573, 7.153, 5.647], [4.028, 4.717, 9.268], [5.128, 5.672, 8.615], [0.069, 2.262, 11.147], [10.086, 7.964, 9.872], [6.64, 1.864, 7.596], [7.368, 5.939, 6.526], [4.356, 1.29, 10.938], [8.9, 9.516, 12.295], [0.475, 4.697, 11.897], [7.199, 0.67, 13.877], [9.496, 8.738, 6.854], [3.752, 9.564, 6.199], [1.523, 3.654, 7.155], [5.576, 3.075, 14.384], [0.697, 1.553, 9.839], [4.391, 3.966, 10.658], [0.493, 5.216, 5.459], [8.282, 5.271, 12.279], [6.892, 3.44, 7.319], [9.076, 7.505, 15.517], [9.544, 8.254, 8.415], [1.056, 6.641, 6.084], [9.724, 6.519, 10.444], [9.539, 9.146, 10.821], [1.184, 0.082, 10.277], [3.296, 7.754, 8.063], [2.926, 1.389, 6.938], [8.011, 1.134, 7.199], [6.963, 2.272, 14.117], [3.96, 2.733, 11.642], [10.473, 7.84, 5.902], [5.292, 7.533, 6.166], [9.605, 1.288, 7.17], [10.063, 10.273, 6.789], [5.29, 0.482, 9.865], [0.107, 3.94, 6.451], [7.954, 8.522, 6.312], [10.096, 2.412, 6.062], [5.697, 5.986, 15.481], [1.447, 1.013, 19.85], [9.43, 0.802, 18.519], [0.751, 4.08, 22.784], [7.47, 0.579, 24.166], [7.028, 4.082, 18.107], [3.469, 7.585, 22.591], [2.224, 0.581, 24.176], [4.884, 2.331, 23.066], [2.253, 8.86, 20.44], [8.182, 6.241, 14.053], [3.11, 0.314, 20.563], [8.721, 4.083, 22.58], [2.758, 0.05, 13.426], [8.72, 0.582, 22.584], [3.52, 2.334, 24.542], [4.746, 9.373, 20.839], [3.469, 0.585, 22.588], [-0.363, 5.831, 23.066], [7.941, 0.079, 15.173], [4.358, 9.326, 16.277], [-0.615, 2.348, 20.945], [8.718, 7.582, 22.581], [0.75, 7.583, 22.786], [5.09, 3.792, 18.581], [8.768, 2.334, 24.54], [6.328, 9.332, 24.59], [6.327, 5.827, 24.595], [8.13, 0.901, 16.966], [4.884, 9.331, 23.068], [5.775, 10.434, 13.686], [2.143, 7.978, 13.403], [1.077, 2.331, 24.601], [0.646, 7.533, 20.406], [9.124, 0.484, 20.482], [2.196, 6.047, 20.358], [1.078, 9.332, 24.6], [-0.441, 9.264, 20.898], [2.222, 7.581, 24.178], [5.999, 0.581, 22.774], [3.47, 4.089, 22.59], [0.749, 0.581, 22.788], [5.365, 8.003, 18.711], [-0.363, 2.331, 23.07], [-0.418, 1.543, 16.068], [5.937, 9.993, 18.99], [4.789, 5.775, 20.856], [8.769, 9.327, 24.54], [7.473, 7.578, 24.167], [9.133, 4.215, 20.43], [6.326, 2.329, 24.589], [4.264, 2.15, 17.611], [3.829, 7.501, 20.261], [-0.364, 9.33, 23.069], [0.479, 7.88, 14.731], [6.0, 4.081, 22.776], [6.658, 5.813, 16.785], [7.592, 3.205, 19.743], [-0.079, 7.268, 18.544], [5.996, 7.579, 22.782], [2.222, 4.081, 24.177], [8.768, 5.828, 24.537], [7.472, 4.078, 24.165], [-0.488, 5.968, 21.021], [8.128, 2.963, 16.872], [3.519, 5.832, 24.552], [8.15, 5.589, 18.898], [1.076, 5.832, 24.597], [3.691, 4.142, 20.335], [1.069, 9.521, 15.657], [4.16, 2.301, 20.898], [3.521, 9.334, 24.546], [4.882, 5.829, 23.073], [2.669, 3.526, 18.659], [2.973, 7.154, 18.351], [8.339, 7.37, 17.652], [1.293, 6.568, 15.902], [1.448, 0.936, 15.045], [1.864, 9.381, 11.919], [9.823, 3.342, 15.488], [7.59, 9.366, 17.766], [6.342, 7.147, 14.532], [4.109, 0.485, 18.831], [4.234, 6.501, 15.885], [0.39, 2.762, 13.79], [4.221, 7.789, 17.242], [8.177, 0.443, 12.557], [4.408, 8.898, 14.268], [4.806, 2.65, 15.734], [7.26, 0.042, 20.257], [0.733, 2.228, 18.297], [1.433, 5.56, 17.711], [8.877, 4.759, 14.986], [2.456, 1.53, 16.838], [0.036, 4.164, 19.004], [0.772, 3.87, 16.526]]}, "run_times": ["melt and quench of 2 cells with the learned potential PET-MAD, 64 runs (167 atoms): 2,063 to 5,001 s each on 4 vCPUs (AMD EPYC, Intel Xeon).", "r²SCAN relaxation, 128 runs (167 atoms): 434 to 13,799 s each on 16 vCPUs (AMD EPYC, Intel Xeon).", "HSE06 single point, 4 runs (167 atoms): 563 to 1,136 s each on 16 vCPUs (AMD EPYC, Intel Xeon)."]}